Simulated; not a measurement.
{"formula": "La3Ni", "space_group": "Pnma", "property": "relaxed structure and ground state", "method": {"name": "PBEsol", "program": "dft", "in_general": "The crystal is relaxed with density functional theory in a plane-wave PAW code, using PBEsol, a GGA functional, with spin. DFT starts from a learned potential's guess (PET-MAD or PET-OMat) where that lies near the starting structure, and from the starting structure too where the guess goes far. A few collinear magnetic orders are tried wherever a moment survives, and the relaxation keeps the starting symmetry unless such an order lowers it. All this is at 0 K, for perfectly ordered crystals, without zero-point energy, spin–orbit coupling, a Hubbard U or long-range dispersion forces."}, "structure": {"cell": {"a": 7.005, "b": 9.992, "c": 6.45}, "sites": [["La", "4c", 0.0343, 0.25, 0.1452], ["La", "8d", 0.167, 0.0654, 0.6701], ["Ni", "4c", 0.3781, 0.25, 0.9232]], "relaxed_in": "PBEsol", "starting_structure": "a calculated one from the Materials Project", "before_relaxation": {"space_group": "Pnma", "cell": {"a": 7.111, "b": 10.253, "c": 6.682}, "sites": [["La", "4c", 0.0423, 0.25, 0.1447], ["La", "8d", 0.1628, 0.0697, 0.6754], ["Ni", "4c", 0.3789, 0.25, 0.9331]]}}, "values": {"volume_Å3_per_atom": 28.22, "density_g_per_cm3": 6.99, "formation_energy_eV_per_atom": -0.164, "band_gap_eV": 0.0, "magnetic_order": "none"}, "notes_on_the_results": {"notes": ["Relaxed La₃Ni: space group Pnma, 16 atoms in the primitive cell, 28.22 Å³ per atom, 6.99 g/cm³", "Neighbours: La1 has 2 Ni at 2.80 and 2.99 Å (142° apart) and 12 La at 3.65 to 3.97 Å [1 more Ni at 3.83 Å]. La2 has 3 Ni (1 at 2.80, 1 at 2.87 and 1 at 3.55 Å, the nearest two 94° apart) and 11 La at 3.46 to 3.97 Å. Ni has 8 La (6 at 2.80 to 2.99 and 2 at 3.55 Å).", "Formation energy: −0.164 eV per atom, from double hcp La (space group P6_3/mmc) and ferromagnetic fcc Ni (space group Fm-3m).", "Magnetism: no moments. No lower state came from starting with parallel or opposed spins.", "Band gap (PBEsol): none, so it is a metal. The density of states at the Fermi level, averaged over about 0.1 eV, is 1.07 per eV per atom."]}, "run_times": {"this_calculation": ["PBEsol single point, 18 runs (16 atoms): from 17 s (72 k-points, light settings) to 83 s (72 k-points, spin-polarised, light settings) on 4 vCPUs (AMD EPYC), summing to 15 min.", "PBEsol single point, 3 runs (16 atoms, 72 k-points, spin-polarised, light settings): 18 to 38 s each on 16 vCPUs, summing to 83 s.", "PBEsol relaxation (16 atoms, 90 k-points, 7 steps): 25 s on 16 vCPUs (AMD EPYC).", "PBEsol single point with band energies (16 atoms, 96 k-points, bands at 116 k-points): 32 s on 16 vCPUs (AMD EPYC).", "Together these used 98 vCPU-minutes."]}}